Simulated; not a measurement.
{"formula": "Zn4Se3S", "space_group": "P-43m", "property": "core-level binding energy in X-ray photoemission", "of": {"line": "Se 3d5/2"}, "method": {"name": "HSE06 without the valence electrons' spin–orbit coupling, with a core electron taken out of one atom in a supercell of 32 atoms, and the valence electrons relaxed (ΔSCF)", "program": "dft", "known_error": "In our tests without moments, this calculation in HSE06 put 15 measured lines of elements past Ti too low by 0.4 to 2.8 eV, so only differences between one element's crystals should be set against measurements."}, "notes": ["The hole leaves the supercell charged. The DFT code adds 0.38 eV for its periodic images, with the electrons' permittivity of 6.2 that it gives in r²SCAN.", "Counted from the valence band's top, an energy tells as much of that top as of the atom's charge, and a spectrum that is counted from the Fermi level would lie higher.", "The energies are the calculation's own, with no measured line to set their scale. In the supercell, the DFT code's search for a lower state of the electrons was off. Satellites, vibrations and surfaces are left out.", "The remaining notes are on the crystal's structure and ground state.", "The gap in r²SCAN is typically 20 to 30% too narrow, by our tests."], "structure": {"cell": {"a": 5.597}, "sites": [["Zn", "4e", 0.2436, 0.2436, 0.2436], ["Se", "3c", 0, 0.5, 0.5], ["S", "1a", 0, 0, 0]], "relaxed_in": "r²SCAN", "starting_structure": "an ordered model of a disordered alloy, made by putting other elements into a structure from the Materials Project or the Crystallography Open Database and relaxing it with the learned potential PET-OMat"}, "values": {"binding_energy_from_the_valence_band_top_eV": 52.5, "counted_from": "the valence band's top"}, "ground_state": {"method": "r²SCAN", "program": "dft", "energy_above_hull_meV_per_atom": 7, "magnetic_order": "none"}, "notes_on_the_results": {"notes": ["The same calculation in plain r²SCAN gives 53.87 eV. Part of that difference is the core's own, and alike in all of the element's crystals."]}, "run_times": {"this_property": ["HSE06 single point (8 atoms, 32 k-points): 9 s on 16 vCPUs (AMD EPYC).", "r²SCAN DFPT permittivity and Born charges with their ground state (8 atoms, 108 k-points, 108-point k-mesh for the density and further k-points of its own for the field's response): 41 s on 4 vCPUs (AMD EPYC).", "pydefect, image-charge correction: 2 s on 4 vCPUs (Intel Xeon).", "HSE06 ΔSCF core-level binding energy from a ground state and a spin-polarised core-hole run (32 atoms, 2×2×2 k-mesh): 6.7 min on 16 vCPUs (AMD EPYC).", "r²SCAN single point (8 atoms, 32 k-points): 5 s on 4 vCPUs (AMD EPYC).", "r²SCAN ΔSCF core-level binding energy from a ground state and a spin-polarised core-hole run (32 atoms, 2×2×2 k-mesh): 29 s on 16 vCPUs (AMD EPYC).", "Together these used 2.0 vCPU-hours."]}}